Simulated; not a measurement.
{"formula": "Sc2RuGeSi", "space_group": "C2/m", "property": "Mössbauer parameters", "of": {"nucleus": "99Ru"}, "method": {"name": "r²SCAN", "program": "dft", "known_error": "In our tests its isomer shifts missed 11 measured ones by 0.06 mm/s on average, of a range of 1.9."}, "notes": ["The parameters are for atoms at rest. Velocities are for the γ ray of 89.4 keV. The coupling is eQVzz, for the excited level's tabulated quadrupole moment Q of +231 mb (Stone, IAEA, INDC(NDS)-0833, 2021).", "The isomer shift is against Ru metal, from the density at the nucleus by a straight line that is fitted to the measured shifts of 11 sites. Four of those are complex ions, which we calculated in salts of our own choice. We haven't compared this nucleus's calculated couplings with measured ones."], "values": {"sites": {"Ru": {"isomer_shift_mm_per_s": -0.23, "quadrupole_coupling_mm_per_s": 0.29, "Vzz_1e21_V_per_m2": 3.75, "asymmetry": 0.42, "Vzz_axis": "towards a neighbouring Si"}}}, "structure": {"cell": {"a": 10.114, "b": 4.068, "c": 9.608, "beta": 117.87}, "sites": [["Sc", "4i", 0.0026, 0, 0.1712], ["Sc", "4i", 0.1826, 0, 0.6138], ["Ru", "4i", 0.2677, 0, 0.1266], ["Ge", "4i", 0.4791, 0, 0.6225], ["Si", "4i", 0.3603, 0, 0.9365]], "relaxed_in": "r²SCAN", "starting_structure": "a calculated one, made by putting other elements into a structure from the Materials Project or the Crystallography Open Database and relaxing it with the learned potential PET-OMat"}, "ground_state": {"method": "r²SCAN", "program": "dft", "energy_above_hull_meV_per_atom": 2, "magnetic_order": "none"}, "notes_on_the_results": {"notes": ["By Löwdin's projections, Ru's d orbitals hold 7.56 electrons, and dxy + dx²−y² − (dxz + dyz)/2 − dz² is +0.09, with z along the axis of Vzz. These counts move charge from anions to cations, so they compare only between sites with like neighbours, and to about 0.03 electron. A positive imbalance makes Vzz more positive, but uneven p orbitals, which aren't counted, often outweigh it."]}, "run_times": {"this_property": ["r²SCAN single point with electric field gradients, 2 runs (10 atoms): 21 s (1,080 k-points) and 32 s (2,240 k-points) on 16 vCPUs (AMD EPYC).", "r²SCAN single point (10 atoms, 540 k-points): 17 s on 16 vCPUs (AMD EPYC).", "Together these used 19 vCPU-minutes."]}}